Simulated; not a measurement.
{"formula": "Mg3BeAl8O16", "space_group": "P6_3mc", "property": "relaxed structure and formation energy", "method": {"name": "r²SCAN", "program": "dft", "known_error": "On oxides and halides in our tests, it missed measured formation enthalpies by 0.07 eV per atom and volumes by 1% on average. Its competing phases and elements may have used any of our builds. Put on one zero, their energies agreed within 0.13 meV per atom in nine of ten, but about one magnetic run in fifty ended in another state."}, "notes": ["A learned potential took the relaxation's first steps, and DFT finished it. No distortion of lower symmetry was looked for, except any that an order of spins or orbitals brings, so the crystal may be unstable against one.", "The hull is built from a list of measured and predicted phases of these elements, in the same method. Most of those were relaxed by a learned potential and then loosely by DFT, which in a few left the potential's cell as it was.", "A label such as Mg1 counts that element's sites, in the structure's order.", "The formation energy is relative to hcp Mg, hcp Be, fcc Al and O₂ molecules.", "The relaxed crystal is itself among the listed phases, one from the Materials Project.", "The gap in r²SCAN is typically 20 to 30% too narrow, by our tests."], "structure": {"cell": {"a": 5.662, "c": 18.38}, "sites": [["Mg", "2a", 0, 0, 0], ["Mg", "2b", "1/3", "2/3", 0.0625], ["Mg", "2b", "1/3", "2/3", 0.2504], ["Be", "2b", "1/3", "2/3", 0.7996], ["Al", "2a", 0, 0, 0.2899], ["Al", "2b", "1/3", "2/3", 0.5331], ["Al", "6c", 0.165, 0.835, 0.6597], ["Al", "6c", 0.4981, 0.5019, 0.405], ["O", "2a", 0, 0, 0.1052], ["O", "2b", "1/3", "2/3", 0.354], ["O", "2b", "1/3", "2/3", 0.7145], ["O", "2b", "1/3", "2/3", 0.9558], ["O", "6c", 0.1477, 0.8523, 0.219], ["O", "6c", 0.1786, 0.8214, 0.8432], ["O", "6c", 0.1848, 0.8152, 0.466], ["O", "6c", 0.4823, 0.5177, 0.6]], "relaxed_in": "r²SCAN", "before_relaxation": {"source": "a calculated one from the Materials Project", "space_group": "P6_3mc", "cell": {"a": 5.724, "c": 18.567}, "sites": [["Mg", "2a", 0, 0, 0], ["Mg", "2b", "1/3", "2/3", 0.0631], ["Mg", "2b", "1/3", "2/3", 0.2507], ["Be", "2b", "1/3", "2/3", 0.7999], ["Al", "2a", 0, 0, 0.2899], ["Al", "2b", "1/3", "2/3", 0.5334], ["Al", "6c", 0.1649, 0.8351, 0.66], ["Al", "6c", 0.4981, 0.5019, 0.4053], ["O", "2a", 0, 0, 0.1053], ["O", "2b", "1/3", "2/3", 0.3544], ["O", "2b", "1/3", "2/3", 0.715], ["O", "2b", "1/3", "2/3", 0.9562], ["O", "6c", 0.1476, 0.8524, 0.2191], ["O", "6c", 0.1789, 0.8211, 0.8434], ["O", "6c", 0.1849, 0.8151, 0.4664], ["O", "6c", 0.4822, 0.5178, 0.6004]]}}, "values": {"formation_energy_eV_per_atom": -3.229, "energy_above_hull_meV_per_atom": 24, "cohesive_energy_eV_per_atom": 6.2, "band_gap_eV": 6.36, "gap_is_direct": true, "least_direct_gap_eV": 6.36, "density_g_per_cm3": 3.6, "volume_Å3_per_atom": 9.11, "magnetic_order": "none", "dimensions_of_bonding": 3, "is_polar": true, "nearest_neighbours_Å": {"Be–O": 1.56, "Al–O": 1.87, "Mg–O": 1.9}, "neighbours": {"Mg1 and Mg2": "4 O at 1.92 to 1.96 Å [MgO₄ tetrahedron]", "Mg3": "4 O (1 at 1.90 and 3 at 1.91 Å) [MgO₄ tetrahedron]", "Be": "4 O (1 at 1.56 and 3 at 1.72 Å) [BeO₄ tetrahedron, angles 100 to 118°]", "Al1": "6 O (3 at 1.95 and 3 at 2.01 Å) [AlO₆ octahedron, angles 80 to 98°]", "Al2, Al3 and Al4": "6 O at 1.87 to 1.95 Å [AlO₆ octahedron, angles 83 to 97°]", "O1, O4, O5, O7 and O8": "3 Al at 1.89 to 1.95 Å and 1 Mg at 1.91 to 1.96 Å", "O2": "3 Al at 1.87 Å and 1 Mg at 1.90 Å", "O3 and O6": "1 Be at 1.56 to 1.72 Å and 3 Al at 1.93 to 2.01 Å"}, "shortest_distances_of_other_pairs_Å": {"Be–Al": 2.55, "Al–Al": 2.8, "Mg–Al": 3.27, "Mg–Be": 3.39, "Mg–Mg": 3.45}, "lowest_mixture_of_other_formulas": [{"formula": "MgAl2O4", "space_group": "Fd-3m", "share_of_atoms": 0.75, "formation_energy_eV_per_atom": -3.254, "structure_is_from": "the Materials Project"}, {"formula": "BeAl2O4", "space_group": "Pnma", "share_of_atoms": 0.25, "formation_energy_eV_per_atom": -3.232, "structure_is_from": "the Materials Project"}], "energy_above_that_mixture_meV_per_atom": 20}, "measured": ["Measured: density 3.6 g/cm³ (taaffeite, single crystal).", "Measured: density 3.61 g/cm³ (taaffeite, single crystal).", "Measured: volume 9.17 Å³/atom (diffraction)."], "notes_on_the_results": {"notes": ["Through its 4 O, each Mg shares corners with 12 Al. Through its 4 O, Be shares edges with 3 Al, and corners with 6 Al. Through its 6 O, each Al shares edges with 0 to 1 Be and 3 to 6 Al, and corners with 3 to 6 Mg, 0 to 3 Be and 0 to 6 Al (Al–O–Al 126°).", "The crystal lies 24 meV per atom above another structure of this formula, a measured one (COD 9009303) in space group P6_3mc too but with its atoms arranged differently. That structure has a formation energy of −3.253 eV per atom and 9.1 Å³ per atom, and is listed with 56 atoms in its primitive cell. On its own mesh of k-points, that structure's gap is 6.3 eV in r²SCAN.", "No moments survive from a start with parallel spins.", "The band gap is direct, at Γ."]}, "run_times": {"relaxation_and_ground_state": ["The learned potential PET-MAD, first guess at the structure, which DFT may not use (56 atoms): 14 s on 4 vCPUs (AMD EPYC).", "r²SCAN single point, 2 runs (56 atoms): 17 s (32 k-points, spin-polarised) and 20 s (98 k-points) on 16 vCPUs (AMD EPYC).", "r²SCAN relaxation (56 atoms, 32 k-points, 4 steps): 12 s on 16 vCPUs (AMD EPYC).", "r²SCAN single point with band energies, 2 runs (56 atoms, 32 k-points): 11 s (bands at 3 k-points) and 33 s (bands at 38 k-points) on 16 vCPUs (AMD EPYC).", "Together these used 26 vCPU-minutes."]}}